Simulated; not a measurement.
{"formula": "CrMnCuAu", "space_group": "I-4m2", "property": "orbital make-up of the electronic states", "method": {"name": "r²SCAN, with Löwdin's projections of the states", "program": "our DFT code", "known_error": "In our tests on 61 crystals, our DFT code and VASP agreed within 0.05 eV on a centre and 1 point on a share nine times in ten, but another choice of orbitals often changes a share by 10 to 60% of itself, and typically moves a centre by 0.1 eV, or by 0.3 for an early metal's d and 0.7 for a metal's p."}, "notes": ["Our DFT code projects the states on free atoms' orbitals, made orthogonal by Löwdin's method, and our own script averages over energy, so counts and shares are approximate.", "A shell's centre is the mean energy of the middle 80% of its filled states, over all its element's atoms, and its marks are the means around their 10% and 90% points. Its count includes its share of the bonds, so a formally empty shell has one too.", "Energies are from the Fermi level, and states are counted down to −12 eV, or −17 for Cr 3d. A shell may have gaps between its marks, so its centre is a mean and needn't be a level. Weight in a distant band can pull a mark far out, and the centre too.", "Densities of states are of both spins, and are converged to about 5%, except beside narrow peaks and in dips. Those at the Fermi level are averaged over about 0.1 eV, so beside a steep edge they take in its tail.", "These states are calculated without spin–orbit coupling, which would split Au 5d.", "The remaining notes are on the crystal's structure and ground state.", "r²SCAN puts the magnetic metals Cr, Fe and Co too low in energy beside many of their compounds, so one that has been made can seem unstable, most of all where that element is among its competing phases.", "r²SCAN can give a metal moments that are too large, or that the real one lacks, and can choose the wrong order."], "caution": "Some of these results are doubtful; see the notes after them.", "structure": {"cell": {"a": 3.873, "c": 7.759}, "sites": [["Cr", "2a", 0, 0, 0], ["Mn", "2c", 0, 0.5, 0.25], ["Cu", "2d", 0, 0.5, 0.75], ["Au", "2b", 0, 0, 0.5]], "relaxed_in": "r²SCAN", "starting_structure": "a calculated one from the Alexandria database"}, "values": {"filled_shells": {"Cr 3d": {"electrons_per_atom": 5.1, "centre_eV": -2.05, "lower_mark_eV": -4.8, "upper_mark_eV": -0.9}, "Mn 3d": {"electrons_per_atom": 5.5, "centre_eV": -3.21, "lower_mark_eV": -5.2, "upper_mark_eV": -1.6}, "Cu 3d": {"electrons_per_atom": 9.8, "centre_eV": -2.99, "lower_mark_eV": -4.3, "upper_mark_eV": -2.0}, "Au 5d": {"electrons_per_atom": 9.6, "centre_eV": -5.51, "lower_mark_eV": -6.3, "upper_mark_eV": -3.1}}, "states_at_the_fermi_level_per_eV_per_atom": 0.42, "mean_states_per_eV_per_atom_in_ranges_from_the_fermi_level": {"−1.5 to 0 eV": 0.69, "−0.3 to 0 eV": 0.42, "0 to 0.3 eV": 0.4, "0 to 1.5 eV": 0.5}, "shares_at_the_fermi_level_percent": {"Cr 3d": 25, "Mn 3d": 20, "Cu 3d": 5, "Au 5d": 4, "the rest": 46}, "states_at_the_fermi_level_per_eV_per_atom_of_its_element": {"Cr 3d": 0.43, "Mn 3d": 0.33, "Cu 3d": 0.093, "Au 5d": 0.06}}, "ground_state": {"method": "r²SCAN", "program": "our DFT code", "energy_above_hull_meV_per_atom": 39, "magnetic_order": "ferrimagnetic"}, "notes_on_the_results": {"notes": ["Within 1.5 eV of the Fermi level the density of states, per eV and atom and averaged over about 0.1 eV, is highest (1.74) at −1.40 eV. It stays above half of that from −1.63 to −1.12 eV, which reaches beyond those 1.5 eV. Within 1.5 eV of the Fermi level it is lowest (0.26) at +0.70 eV.", "The rest of the states lies in shells that aren't named, such as most elements' outer s, or in no orbital, as between the atoms. At the Fermi level it is so large that the named shells are a poor description. Most metals' empty p shells aren't projected on, so their neighbours' counts and shares take in part of that weight."]}, "run_times": {"this_property": ["Our DFT code, r²SCAN single point with density of states (4 atoms, 10×10×10 k-mesh, 19×19×19 k-mesh for the density of states, spin-polarised): 37 s on 16 vCPUs (AMD EPYC)."]}}